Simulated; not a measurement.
{"formula": "PrB2C2", "space_group": "P4/mbm", "property": "Seebeck coefficient against doping and temperature", "of": {"carriers": "holes"}, "method": {"name": "Boltzmann equation at a constant relaxation time, on r²SCAN's bands with spin–orbit coupling", "program": "VASP 6.6.1 and BoltzTraP2 26.3.1", "known_error": "In our tests on six undoped semimetals at 300 K, it had the wrong sign in four, and missed the measured coefficients by 9 to 177 μV/K. In later tests with our DFT code on ScAs and WSi₂, whose bands overlap by over 1 eV, it had the right signs, and missed their small coefficients by up to 7 μV/K. Our only test on a doped crystal whose bands overlap by over 0.1 eV in r²SCAN was Cu₃SbSe₄, which is really a semiconductor, and there it missed measured coefficients by up to 340 μV/K."}, "notes": ["The bands are VASP's, with its own PAW files, since our DFT code can't give spin–orbit coupling with the PAW files that we made to hold 4f in the core. So their gap without the coupling can differ from the ground state's.", "Each mass is that of one parabolic band with as many holes and the same conductivity or Seebeck coefficient. Those are of the holes alone, and count the undoped crystal's own among them.", "The values without an axis are for grains of all orientations side by side.", "While one sign of carrier conducts, the coefficient depends on how the relaxation time changes with energy, and not on its length. The second set of values has scattering in proportion to the density of states, which in doped crystals missed measurements by more, nearly always falling short, and sometimes had the wrong sign. Among undoped semimetals it had the measured sign in CoSi, NbP, NbAs, TaAs and ScAs, but on r²SCAN's bands not in Fe₂VAl.", "Doping only moves the Fermi level in the static crystal's bands, which is crude at 10²¹ per cm³. Phonon drag and polarons are left out, and whether the crystal can be so doped or so heated isn't calculated.", "The remaining notes are on the crystal's structure and ground state.", "Pr is calculated as trivalent, with its 4f electrons held in the core, so their moment and levels are left out. Its PAW file is pslibrary's, regenerated with an added f projector that was set by agreement with VASP."], "caution": "Some of these results are doubtful; see the notes after them.", "structure": {"cell": {"a": 5.39, "c": 3.897}, "sites": [["Pr", "2a", 0, 0, 0], ["B", "4h", 0.138, 0.638, 0.5], ["C", "4h", 0.3393, 0.8393, 0.5]], "relaxed_in": "r²SCAN", "starting_structure": "a measured one from the Crystallography Open Database"}, "values": {"seebeck_coefficient_microvolt_per_K": null}, "ground_state": {"method": "r²SCAN", "program": "our DFT code", "energy_above_hull_meV_per_atom": 0, "magnetic_order_without_4f_moments": "none"}, "notes_on_the_results": {"notes": ["The interpolation misses further points by about 18 meV, which is more than our check allows. So the figures are only a guide, and aren't counted as this crystal's values.", "The undoped crystal's own electrons and holes change the coefficient by 10 μV/K or more up to 10²¹ per cm³ at 300 K, up to 10²¹ at 600 K and up to 10²¹ at 900 K, and the second set's often at heavier doping and lower temperature too. Those values, of which some even have their sign reversed, hang on the overlap, and on giving electrons and holes the same relaxation time. r²SCAN can close a real gap.", "The bands have an overlap of 1.84 eV, against an overlap of 1.82 eV without spin–orbit coupling. A narrow gap or an overlap can change much with the method, and these results with it. The 4f electrons of Pr are held in the core. That leaves out their moments, which would scatter the carriers, and their levels, which may lie in the gap and trap them.", "Within 0.3 eV of their top, the valence bands have maxima at a point near k = (0.5, 0.5, 0.25) (2 valleys) and at a point near k = (0.5, 0.01, 0.12) (4 valleys, 0.04 eV lower). Here k is in the reciprocal axes of the conventional cell. Valleys with a barrier of under 15 meV between them count as one.", "BoltzTraP2 interpolated the bands from 773 k-points that symmetry leaves distinct, and misses further points in and around the overlap by about 18 meV.", "If the real crystal has a gap, even HSE06 may leave it too narrow or closed, since the structure was relaxed without one, which can move the bonds that set it.", "The undoped values hang on the overlap, and the coefficient above all on the assumption that electrons and holes have the same relaxation time.", "No doping that was calculated gives the coefficient the carriers' own sign, so they have no power factor."]}, "run_times": {"this_property": ["VASP, r²SCAN single point, 2 runs (10 atoms): 15 s (48 k-points, light settings) and 53 s (384 k-points) on 4 vCPUs (AMD EPYC).", "VASP, r²SCAN single point with band energies (10 atoms, 350 k-points, bands at 118 k-points): 2.1 min on 4 vCPUs (AMD EPYC).", "VASP, r²SCAN+SOC single point with band energies, 4 runs (10 atoms, 448 k-points): from 7.3 min (bands at 45 k-points) to 14 min (bands at 228 k-points) on 16 vCPUs (Intel Xeon), summing to 49 min.", "BoltzTraP2, band interpolation and Boltzmann transport (10 atoms, 18 bands, 773 irreducible k-points): 29 s on 4 vCPUs (Intel Xeon).", "BoltzTraP2, band interpolation and search for valleys (10 atoms, 18 bands, 773 irreducible k-points): 23 s on 4 vCPUs (Intel Xeon).", "Together these used 13 vCPU-hours."]}}